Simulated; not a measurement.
{"title": "2 As (top layer) → As₂(g) + a dimer vacancy, at the two atoms of one dimer (bare As and bare As) on Si(001)-2×1", "sort": "desorption of a group V dimer", "process": "epitaxy on Si from the vapour, or its doping, pretreatment or contamination", "equation": "2 As (top layer) → As₂(g) + a dimer vacancy", "surface": "Si(001)-2×1: rows of dimers, eight to a cell. It is clean. The site is the two atoms of one dimer (As and As), which are bare.", "series": [{"series": "desorption of a group V dimer, as the top layers change (reaction: 2 As (top layer) → As₂(g) + a dimer vacancy; crystal: Si; face: (001)-2×1; cover of the other sites: none; at the two atoms of one dimer (bare As and bare As))", "what_changes": "the top layers", "here": "the crystal's own"}, {"series": "desorption of a group V dimer, as the reaction changes (crystal: Si; face: (001)-2×1; cover of the other sites: none; site: the two atoms of one dimer)", "what_changes": "the reaction", "here": "2 As (top layer) → As₂(g) + a dimer vacancy, at the two atoms of one dimer (bare As and bare As)"}, {"series": "desorption of a group V dimer, as the crystal changes (reaction: 2 As (top layer) → As₂(g) + a dimer vacancy; face: (001)-2×1; cover of the other sites: none; at the two atoms of one dimer (bare As and bare As))", "what_changes": "the crystal", "here": "Si"}, {"series": "desorption of a group V dimer, as the strain changes (reaction: 2 As (top layer) → As₂(g) + a dimer vacancy; crystal: Si; face: (001)-2×1; cover of the other sites: none; at the two atoms of one dimer (bare As and bare As))", "what_changes": "the strain", "here": "none"}], "method": {"slab": "The slab has 7 atomic layers, and was built at the bulk's r²SCAN+rVV10 lattice constants. Its lowest two layers are held, as is the underside's ending of H. The top's reconstruction and cover were chosen, and weren't tested against others. For this record DFT relaxed all but the 64 held atoms of the slab's 144 (Si₁₁₀As₂H₃₂), in a periodic cell of 15.37 by 15.37 Å at 90° (2.36 nm²) that is 25 Å high.", "dft": "Plane-wave PAW DFT in our DFT code, with a cutoff of 510 eV (around which the plane waves fade out), the single k-point (0.25, 0.25), Gaussian smearing of 0.02 eV and a dipole correction. Each gas is one molecule in a box, at the same cutoff. Structures were converged on r²SCAN+rVV10's own forces, to 0.03 eV/Å unless a doubt says otherwise, by our optimiser, in which a learned potential only chooses the next point. Each energy is then a single point with a search for lower electronic states, magnetic ones included. The values in HSE06-D3(BJ), rev-vdW-DF2 and RPBE are such single points on r²SCAN+rVV10's structures, and not those methods' own minima or saddles. RPBE has no dispersion term, so can put a state that dispersion binds, as it does a large adsorbed molecule, far too high.", "search": "Paths were searched with the potential PET-MAD (PET-MAD-S 1.6, learned from r²SCAN without spin), with D3(BJ) added. From 1 choice of reacting atoms it relaxed 105 poses with the bonds half made, tried to climb from 14 of them to saddles, and drove the bonds from 26 other starts, and found 8 paths, repeats included. 2 of the lowest paths were then tried in DFT. The record gives one that runs downhill from the gas if there is one, and otherwise the lowest, preferring those without side reactions. A lower path, or another reaction altogether, may exist.", "zero_point_terms": "They are harmonic, from the vibrations of 16 atoms at and around the reacting bonds, with all the others held. Each is for r²SCAN+rVV10's own states, and needn't suit a method whose value is between others."}, "known_errors": ["This sort of step hasn't been checked against measurements. Where 17 of our saddles' energies from the gas were set against experiments, mostly for small molecules on silicon and metals, r²SCAN+rVV10 was off by 0.38 eV on average (70% of their mean size), and too low in 16. On the same structures the error was 0.30 eV (55%) in rev-vdW-DF2, 0.28 eV (51%) in RPBE.", "In 94 random steps of this kind, a second search with two to four times the tries found a path more than 0.1 eV lower, or one with no barrier, in 6, where barriers averaged 1.0 eV. Six slower ones hadn't ended, and neither search can find a mechanism that wasn't among its routes.", "On our structures, mostly of non-metals, VASP's single points repeated 133 of r²SCAN+rVV10's barriers to 0.008 eV on average (1% of their mean size), and 159 reaction energies to 0.012 eV (1%). A finer k-mesh moved such values by under 0.01 eV on average (under 1%), and by 0.17 eV at most.", "Energies are electronic ones, extrapolated to no smearing, with no zero-point, thermal or entropy terms and no spin–orbit coupling. They hold for this slab and coverage, and the slab's size wasn't varied for this case."], "doubts": ["Some of these results are doubtful; see the notes after them."], "reacting_bonds": {"site_and_mechanism": "the two atoms leave together", "bonds_to_break": ["As11–Si23", "As11–Si27", "As12–Si28", "As12–Si24"]}, "outcome": "No saddle was found. The atoms were dragged into the product's bonding, and fell out of it when they were let go. So as far as it was followed, the step needs only the rise to the products apart. The rest of the way to the gas wasn't calculated.", "values": [{"quantity": "rise with no saddle", "definition": "The energy of the products apart less that of the surface before the step. r²SCAN+rVV10 found no saddle on the way. The other methods didn't test for one.", "eV": {"r²SCAN+rVV10": 5.37, "HSE06-D3(BJ)": 5.95, "rev-vdW-DF2": 4.93, "RPBE": 4.25}, "agreement": "The slab's 3 methods with dispersion span 1.02 eV, or 19% of r²SCAN+rVV10's value.", "zero_point_term_to_add_eV": {"r²SCAN+rVV10": -0.1}}, {"quantity": "reaction energy", "definition": "The energy of the products apart less that of the surface before the step. It's negative where the step releases energy. The surface after is the lowest of 3 relaxed forms.", "eV": {"r²SCAN+rVV10": 5.37, "HSE06-D3(BJ)": 5.95, "rev-vdW-DF2": 4.93, "RPBE": 4.25}, "agreement": "The slab's 3 methods with dispersion agree on the sign, and span 1.02 eV, or 19% of r²SCAN+rVV10's value. RPBE, without dispersion, has the same sign as r²SCAN+rVV10.", "zero_point_term_to_add_eV": {"r²SCAN+rVV10": -0.1}}], "notes": ["HSE06-D3(BJ)'s values are less sure, since the program warned of the surface before the step and the surface after the step (dispersion reference change).", "In rev-vdW-DF2 the atoms' moments differ much from r²SCAN+rVV10's in the surface after the step.", "RPBE's values are less sure, since the program warned of the surface after the step (unconfirmed state).", "In RPBE the atoms' moments differ much from r²SCAN+rVV10's in the surface after the step."], "states": {"about": "All of these are r²SCAN+rVV10's, unless a key names another method. An atom's number is its place in the cell, and a bonded neighbour is any atom within about 1.3 times the sum of the covalent radii, which at a saddle can be a mere contact. Energies count from the surface before the step, with any arriving gas far away. Bader's charges are left out where their basins were doubtful, and on a slab with covalent bonds between like atoms, where their signs can mislead. Löwdin's are on another scale, and are too positive by the electrons that their orbitals miss, as their mean shows. Atoms' moments are Hirshfeld's. A slab's gap and edges are those of the whole thin slab at its k-points, surface states and underside included, so they aren't the material's own. Those points omit Γ, so they can overstate even the slab's gap, and serve only to compare states. Where a molecule has no bound empty level, its LUMO is a state of its box. The dipole is the whole cell's, and is positive where its positive end is on top.", "in_order": [{"state": "the surface before the step", "is": "a minimum", "energy_eV": 0.0, "lengths_Å": {"As11–Si23": 2.42, "As11–Si27": 2.42, "As12–Si28": 2.42, "As12–Si24": 2.42}, "bonded_neighbours_Å": {"As11": "Si27 2.42, Si23 2.42, As12 2.55", "As12": "Si28 2.42, Si24 2.42, As11 2.55", "Si23": "Si39 2.33, Si7 2.38, Si38 2.39, As11 2.42", "Si24": "Si8 2.34, Si39 2.35, Si40 2.39, As12 2.42", "Si27": "Si43 2.33, Si15 2.38, Si42 2.39, As11 2.42", "Si28": "Si16 2.34, Si43 2.35, Si44 2.39, As12 2.42"}, "loewdin_charges_e": {"As11": -0.04, "As12": -0.03, "Si23": 0.13, "Si24": 0.08, "Si27": 0.13, "Si28": 0.08, "mean of all atoms": 0.04}, "gap_eV": {"r²SCAN+rVV10": 0.63, "HSE06-D3(BJ)": 1.01}, "band_edges_from_the_vacuum_eV": {"r²SCAN+rVV10": {"highest_filled": -5.37, "lowest_empty": -4.74}, "HSE06-D3(BJ)": {"highest_filled": -5.53, "lowest_empty": -4.53}}, "dipole_e_Å": -0.35}, {"state": "the path's start", "is": "a minimum", "energy_eV": 0.0, "lengths_Å": {"As11–Si23": 2.42, "As11–Si27": 2.42, "As12–Si28": 2.42, "As12–Si24": 2.42}}, {"state": "the path's end", "is": "no minimum, but the point to which the atoms were dragged", "energy_eV": 4.91, "lengths_Å": {"As11–Si23": 3.6, "As11–Si27": 4.16, "As12–Si28": 3.78, "As12–Si24": 4.33}, "other_bonds_since_the_reactants": "Si23–Si27 and Si24–Si28 formed"}, {"state": "the surface after the step", "is": "a minimum", "bonded_neighbours_Å": {"Si23": "Si39 2.38, Si38 2.39, Si7 2.42, Si27 2.74", "Si24": "Si39 2.38, Si40 2.38, Si8 2.40, Si28 2.74", "Si27": "Si43 2.37, Si42 2.38, Si15 2.44, Si23 2.74", "Si28": "Si44 2.39, Si43 2.39, Si16 2.40, Si24 2.74"}, "loewdin_charges_e": {"Si23": 0.04, "Si24": 0.04, "Si27": 0.05, "Si28": 0.02, "mean of all atoms": 0.04}, "moments_muB": {"cell": 0.0, "Si4": -0.36, "Si3": 0.35, "Si7": 0.25, "Si15": -0.24}, "gap_eV": {"r²SCAN+rVV10": 0.41, "HSE06-D3(BJ)": 0.7}, "band_edges_from_the_vacuum_eV": {"r²SCAN+rVV10": {"highest_filled": -4.99, "lowest_empty": -4.59}, "HSE06-D3(BJ)": {"highest_filled": -5.08, "lowest_empty": -4.38}}, "dipole_e_Å": -0.13, "other_bonds_since_the_reactants": "Si23–Si27 and Si24–Si28 formed"}, {"state": "the leaving gas", "is": "a molecule of As₂", "bonded_neighbours_Å": {"As11": "As12 2.09", "As12": "As11 2.09"}, "loewdin_charges_e": {"As11": 0.06, "As12": 0.06, "mean of all atoms": 0.06}, "homo_lumo_gap_eV": {"r²SCAN+rVV10": 3.47, "HSE06-D3(BJ)": 4.03}}]}, "structures": {"about": "Positions in Å of the reacting groups and the atoms that hold them, with the vacuum along +z. The slab is periodic in its plane, so two bonded atoms may be printed a cell apart. The minima and saddles are r²SCAN+rVV10's.", "the path's start": "Si7 8.29 3.90 15.18; Si8 10.51 3.84 14.54; As11 8.28 7.69 15.17; As12 10.83 7.69 15.22; Si15 8.29 11.48 15.18; Si16 10.50 11.54 14.54; Si23 7.84 5.76 13.77; Si24 11.38 5.86 13.74; Si27 7.84 9.61 13.77; Si28 11.38 9.52 13.74; Si38 5.78 5.78 12.56; Si39 9.58 5.79 12.23; Si40 13.45 5.78 12.55; Si42 5.78 9.60 12.56; Si43 9.58 9.58 12.23; Si44 13.45 9.60 12.55", "the surface after the step": "Si7 8.46 4.25 14.69; Si8 10.72 4.23 14.65; Si15 8.40 11.13 14.87; Si16 10.64 11.12 14.56; Si23 7.76 6.34 13.71; Si24 11.46 6.30 13.69; Si27 7.76 9.08 13.71; Si28 11.46 9.04 13.71; Si38 5.76 5.84 12.51; Si39 9.60 5.92 12.26; Si40 13.47 5.82 12.50; Si42 5.75 9.54 12.51; Si43 9.61 9.46 12.27; Si44 13.46 9.55 12.51"}, "notes_on_the_results": {"doubts": ["The program warned of the electronic state or energy of the path's end (unconfirmed state).", "The program warned of the electronic state or energy of the surface after the step (unconfirmed state)."]}, "run_times": ["relaxations with the learned potential PET-MAD and D3(BJ) (144 atoms): 96 s on 8 vCPUs (AMD EPYC).", "r²SCAN+rVV10 relaxation in our DFT code, with the learned potential PET-MAD choosing the steps, 7 runs (142 to 144 atoms): 88 to 341 s each on 16 vCPUs (AMD EPYC).", "r²SCAN+rVV10 single point in our DFT code, with a search for lower electronic states, 10 runs (142 to 144 atoms): 127 to 1,890 s each on 16 vCPUs (AMD EPYC).", "search for the step's paths with the learned potential PET-MAD and D3(BJ) (144 atoms): 9,820 s on 16 vCPUs (AMD EPYC).", "r²SCAN+rVV10 search for saddles and their ends in our DFT code, with the learned potential PET-MAD choosing the steps (144 atoms): 11,101 s on 16 vCPUs (AMD EPYC).", "r²SCAN+rVV10 relaxation of a molecule in our DFT code, with the learned potential PET-MAD choosing the steps (2 atoms): 20 s on 8 vCPUs (AMD EPYC).", "r²SCAN+rVV10 single point of a molecule in our DFT code, with a search for lower electronic states (2 atoms): 43 s on 8 vCPUs (Intel Xeon).", "rev-vdW-DF2 single point of a molecule in our DFT code, with a search for lower electronic states (2 atoms): 16 s on 8 vCPUs (AMD EPYC).", "RPBE single point of a molecule in our DFT code, with a search for lower electronic states (2 atoms): 12 s on 8 vCPUs (AMD EPYC).", "HSE06-D3(BJ) single point of a molecule in our DFT code, with a search for lower electronic states (2 atoms): 19 s on 8 vCPUs (AMD EPYC).", "rev-vdW-DF2 single point in our DFT code, with a search for lower electronic states, 2 runs (142 to 144 atoms): 69 to 221 s each on 16 vCPUs (AMD EPYC).", "RPBE single point in our DFT code, with a search for lower electronic states, 2 runs (142 to 144 atoms): 64 to 1,131 s each on 16 vCPUs (AMD EPYC, Intel Xeon).", "HSE06-D3(BJ) single point in our DFT code, with a search for lower electronic states, 2 runs (142 to 144 atoms): 18 to 32 s each on one H200.", "r²SCAN+rVV10 force constants by finite differences in our DFT code, 2 runs (142 to 144 atoms): 1,288 to 5,618 s each on 16 vCPUs (AMD EPYC).", "r²SCAN+rVV10 force constants by finite differences in our DFT code (2 atoms): 33 s on 8 vCPUs (AMD EPYC)."]}